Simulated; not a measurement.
{"formula": "Ca2MnPt4Ga3", "space_group": "P-4m2", "property": "relaxed structure and formation energy", "method": {"name": "r²SCAN", "program": "our DFT code", "known_error": "On magnetic metals in our tests, it missed measured formation enthalpies by 0.08 eV per atom and volumes by 2% on average. Its competing phases and elements may have used any of our builds. Put on one zero, their energies agreed within 0.13 meV per atom in nine of ten, but about one magnetic run in fifty ended in another state."}, "notes": ["A learned potential took the relaxation's first steps, and DFT finished it. No distortion of lower symmetry was looked for, except any that an order of spins or orbitals brings, so the crystal may be unstable against one.", "The values with spin–orbit coupling rest on a further run, with no atom moved and the spins started along c. All the others leave it out. In our tests on six compounds, our DFT code and VASP differed by 0.01 eV per atom on average in the coupling's effect on the formation energy.", "The hull is built from a list of measured and predicted phases of these elements, in the same method. Most of those were relaxed by a learned potential and then loosely by DFT, which in a few left the potential's cell as it was.", "In our tests the cohesive energies of 22 transition metals missed by 0.4 eV per atom on average, and a compound carries its elements' errors in proportion.", "The states at the Fermi level are averaged over about 0.1 eV.", "A label such as Pt1 counts that element's sites, in the structure's order.", "Our list of phases has no other structure of this formula, so none was compared.", "r²SCAN can give a metal moments that are too large, or that the real one lacks, and can choose the wrong order."], "structure": {"cell": {"a": 4.125, "c": 10.948}, "sites": [["Ca", "2g", 0, 0.5, 0.2534], ["Mn", "1a", 0, 0, 0], ["Pt", "1c", 0.5, 0.5, 0.5], ["Pt", "1d", 0, 0, 0.5], ["Pt", "2g", 0, 0.5, 0.8594], ["Ga", "1b", 0.5, 0.5, 0], ["Ga", "2g", 0, 0.5, 0.6328]], "relaxed_in": "r²SCAN", "before_relaxation": {"source": "a calculated one from the Alexandria database", "space_group": "P-4m2", "cell": {"a": 4.13, "c": 11.126}, "sites": [["Ca", "2g", 0, 0.5, 0.2497], ["Mn", "1a", 0, 0, 0], ["Pt", "1c", 0.5, 0.5, 0.5], ["Pt", "1d", 0, 0, 0.5], ["Pt", "2g", 0, 0.5, 0.8581], ["Ga", "1b", 0.5, 0.5, 0], ["Ga", "2g", 0, 0.5, 0.6337]]}}, "values": {"formation_energy_eV_per_atom": -0.917, "energy_above_hull_meV_per_atom": 9, "cohesive_energy_eV_per_atom": 4.78, "band_gap_eV": 0.0, "states_at_fermi_level_per_eV_per_atom": 0.34, "unenhanced_sommerfeld_coefficient_mJ_per_K2_per_mol_of_atoms": 0.8, "density_g_per_cm3": 10.03, "volume_Å3_per_atom": 18.63, "magnetic_order": "antiferromagnetic", "kind_of_order_is_decided_in_this_method": true, "net_moment_μB_per_formula_unit": 0.0, "formation_energy_with_spin_orbit_eV_per_atom": -0.894, "band_gap_with_spin_orbit_eV": 0.0, "states_at_fermi_level_with_spin_orbit_per_eV_per_atom": 0.36, "dimensions_of_bonding": 3, "is_polar": false, "nearest_neighbours_Å": {"Pt–Ga": 2.48, "Mn–Pt": 2.57, "Ca–Pt": 3.17}, "neighbours": {"Ca": "8 Pt (4 at 3.17 and 4 at 3.40 Å), 6 Ga (4 at 3.17 and 2 at 3.46 Å) and 2 Mn at 3.46 Å", "Mn": "4 Pt at 2.57 Å, 4 Ga at 2.92 Å and 4 Ca at 3.46 Å [distorted cuboctahedron]", "Pt1 and Pt2": "4 Ga at 2.52 Å, 4 Pt at 2.92 Å and 4 Ca at 3.40 Å [distorted cuboctahedron]", "Pt3": "3 Ga (1 at 2.48 and 2 at 2.57 Å), 2 Mn at 2.57 Å and 4 Ca at 3.17 Å", "Ga1": "4 Pt at 2.57 Å, 4 Mn at 2.92 Å and 4 Ca at 3.46 Å [distorted cuboctahedron]", "Ga2": "5 Pt (1 at 2.48 and 4 at 2.52 Å) and 4 Ca at 3.17 Å"}, "lowest_mixture_of_other_formulas": [{"formula": "CaPt2Ga2", "space_group": "P4/nmm", "share_of_atoms": 0.5, "formation_energy_eV_per_atom": -0.955, "structure_is_from": "OQMD"}, {"formula": "CaPtGa", "space_group": "Pnma", "share_of_atoms": 0.3, "formation_energy_eV_per_atom": -0.989, "structure_is_from": "the Materials Project"}, {"formula": "MnPt", "space_group": "P4/mmm", "share_of_atoms": 0.2, "formation_energy_eV_per_atom": -0.76, "structure_is_from": "the Materials Project"}], "energy_above_that_mixture_meV_per_atom": 9}, "notes_on_the_results": {"notes": ["The formation energy is relative to fcc Ca, antiferromagnetic δ-Mn (lower in r²SCAN than its usual form), fcc Pt and α-Ga."]}, "run_times": {"relaxation_and_ground_state": ["The learned potential PET-OMat, first guess at the structure, which DFT may not use (10 atoms): 10 s on 4 vCPUs (AMD EPYC).", "Our DFT code, r²SCAN single point, 4 runs (10 atoms, spin-polarised): from 17 s (50 k-points) to 43 s (432 k-points) on 4 vCPUs (AMD EPYC), summing to 2.1 min.", "Our DFT code, r²SCAN single point, 7 runs (spin-polarised): from 20 s (20 atoms, 128 k-points, light settings) to 53 s (40 atoms, 81 k-points, light settings) on 16 vCPUs (AMD EPYC), summing to 3.5 min.", "Our DFT code, r²SCAN relaxation, 3 runs (spin-polarised): from 14 s (10 atoms, 196 k-points, 5 steps) to 36 s (20 atoms, 100 k-points, 5 steps) on 16 vCPUs (AMD EPYC), summing to 73 s.", "Our DFT code, r²SCAN single point with band energies (20 atoms, 243 k-points, bands at 65 k-points, spin-polarised): 53 s on 16 vCPUs (AMD EPYC).", "Our DFT code, r²SCAN single point with density of states (20 atoms, 75 k-points, 600-point k-mesh for the density of states, spin-polarised): 47 s on 16 vCPUs (AMD EPYC).", "Our DFT code, r²SCAN+SOC single point with density of states (20 atoms, 75 k-points, 600-point k-mesh for the density of states): 98 s on 16 vCPUs (AMD EPYC).", "Together these used 2.3 vCPU-hours."]}}